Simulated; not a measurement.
{"formula": "Ni2Zn3", "space_group": "R-3m", "property": "electric field gradients and quadrupole couplings", "method": {"name": "r²SCAN", "program": "our DFT code", "known_error": "In our tests on 74 crystals, 83 quadrupole couplings of various elements lay typically 10% from the measured ones, and within 25% four times in five, though small ones can be far off."}, "notes": ["The gradients are for atoms at rest. Vzz is the tensor's principal value of largest size. A coupling is the size of eQVzz/h, for the isotope's tabulated quadrupole moment Q (Stone, IAEA, INDC(NDS)-0833, 2021). A site's number counts its element's sites in the structure's order.", "The gradient at Ni is less sure than the known error says. In our repeats of gradients over 0.3 × 10²¹ V/m² that passed our other checks, our DFT code's and VASP's sizes differed by over a quarter at 17 of 48 sites of Ni and 12 of 44 of Ir, against 4% of all others."], "caution": "Some of these results are doubtful; see the notes after them.", "values": {"sites": {"Ni": {"Vzz_1e21_V_per_m2": -3.08, "asymmetry": 0.0, "isotope": "61Ni", "quadrupole_coupling_size_MHz": 12.1, "highest_NQR_line_MHz": 6.04}, "Zn1": {"Vzz_1e21_V_per_m2": 4.57, "asymmetry": 0.0, "Vzz_axis": "along c (towards a neighbouring Zn)", "isotope": "67Zn", "quadrupole_coupling_size_MHz": 13.5, "highest_NQR_line_MHz": 4.04}, "Zn2": {"Vzz_1e21_V_per_m2": 0.78, "asymmetry": 0.0, "Vzz_axis": "along c (along its bonds to Ni and Zn)", "isotope": "67Zn", "quadrupole_coupling_size_MHz": 2.29, "highest_NQR_line_MHz": 0.687}}}, "structure": {"cell": {"a": 4.022, "c": 12.877}, "sites": [["Ni", "6c", 0, 0, 0.3994], ["Zn", "3a", 0, 0, 0], ["Zn", "6c", 0, 0, 0.2058]], "relaxed_in": "r²SCAN", "starting_structure": "a calculated one from the Alexandria database"}, "ground_state": {"method": "r²SCAN", "program": "our DFT code", "energy_above_hull_meV_per_atom": 44, "magnetic_order": "none"}, "notes_on_the_results": {"notes": ["At Ni, a coarser mesh of k-points may change the gradient by up to a quarter, or by 0.04 × 10²¹ V/m² where it is small.", "The remaining notes are on the crystal's structure and ground state.", "Another structure of this formula, one from Alexandria in space group P4/mmm, lies 5 meV per atom below the crystal."]}, "run_times": {"this_property": ["Our DFT code, r²SCAN single point with electric field gradients (5 atoms, 6,400 k-points): 8 s on 16 vCPUs (AMD EPYC).", "Our DFT code, r²SCAN single point with electric field gradients (5 atoms, 3,584 k-points): 25 s on 4 vCPUs (AMD EPYC).", "Together these used 3.8 vCPU-minutes."]}}